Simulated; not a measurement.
{"formula": "Ra2OsO5(OH)", "space_group": "Cm", "property": "Mössbauer parameters", "of": {"nucleus": "189Os"}, "method": {"name": "r²SCAN", "program": "dft", "known_error": "These runs use the DFT code's usual PAW data, as the ground state did."}, "notes": ["The parameters are for atoms at rest. Velocities are for the γ ray of 36.2 keV. The coupling is eQVzz, for the ground level's tabulated quadrupole moment Q of +860 mb (Stone, IAEA, INDC(NDS)-0833, 2021).", "The hyperfine field rests on the calculated magnetic order, leaves out its orbital and dipolar parts, which can be as large, and isn't given as a value. It has hardly been tested at this nucleus, and may be several times off.", "The isomer shift is against a source of ¹⁸⁹Ir, from the density at the nucleus by a straight line that is fitted to the measured shifts of 5 sites. So few sites, none of them in an alloy, make the known error itself unsure, and three of them are complex ions, which we calculated in salts of our own choice. We haven't compared this nucleus's calculated couplings with measured ones.", "Spin–orbit coupling is left out, which can move the gradients at and beside Os. In our tests it moved some heavy elements' by next to nothing, and Bi's in Bi₂Se₃ by over half.", "The gradients are those of the magnetic state, whose order, uneven filling of the orbitals or slight distortion can give a site a gradient or an asymmetry that the structure's symmetry forbids.", "The gradient at Os depends on how its open d shell is filled, which spin–orbit coupling, left out here, can change. In our tests on four salts of Fe with nearly degenerate d orbitals, the splittings were mostly 1.6 to 3 times too large.", "Where the asymmetry is near 1, the signs and Vzz's axis say little.", "The remaining notes are on the crystal's structure and ground state.", "Nearly all the compounds of Ra from which the hull is built are copies of like elements' compounds, so a missing competing phase is likelier than usual.", "The magnetic orders were compared without spin–orbit coupling, which is strong on Os, and can change which is lowest.", "r²SCAN can choose the wrong magnetic order, or give one to a crystal that really has none."], "caution": "The crystal's structure or ground state is in some doubt; see the notes after the results.", "values": {"sites": {"Os": {"isomer_shift_mm_per_s": -2.01, "quadrupole_coupling_mm_per_s": 17.54, "Vzz_1e21_V_per_m2": 24.6, "asymmetry": 0.88, "Vzz_axis": "along a (towards a neighbouring O)", "contact_hyperfine_field_T": null}}}, "structure": {"cell": {"a": 8.192, "b": 9.224, "c": 5.617, "beta": 133.07}, "sites": [["Ra", "4b", 0, 0.2374, 0], ["Os", "2a", 0.5005, 0, 0.5011], ["O", "2a", 0.1921, 0, 0.4102], ["O", "2a", 0.2818, 0, 0.0585], ["O", "2a", 0.6238, 0, 0.9148], ["O", "2a", 0.7449, 0, 0.5556], ["O", "4b", 0.4959, 0.2068, 0.4991], ["H", "2a", 0.1996, 0, 0.5897]], "relaxed_in": "r²SCAN", "starting_structure": "a guess, made by putting other elements into another crystal's structure, with its cell estimated from like compounds, by learned potentials and a fit to DFT's volumes"}, "ground_state": {"method": "r²SCAN", "program": "dft", "energy_above_hull_meV_per_atom": 0, "magnetic_order": "antiferromagnetic"}, "notes_on_the_results": {"notes": ["At Os the calculation gives a contact hyperfine field of size 31.2 T.", "By Löwdin's projections in the DFT code, Os's d orbitals hold 5.52 electrons, and dxy + dx²−y² − (dxz + dyz)/2 − dz² is −0.17, with z along the axis of Vzz. These counts move charge from anions to cations, so they compare only between sites with like neighbours, and to about 0.03 electron. A positive imbalance makes Vzz more positive, but uneven p orbitals, which aren't counted, often outweigh it.", "The remaining notes are on the crystal's structure and ground state.", "Without a U, the gap in r²SCAN of a compound with moments on an open d shell can be several times too narrow."]}, "run_times": {"this_property": ["r²SCAN single point with electric field gradients (20 atoms, 288 k-points, spin-polarised): 59 s on 16 vCPUs (Intel Xeon).", "r²SCAN single point (20 atoms, 288 k-points, spin-polarised): 1.7 min on 16 vCPUs (Intel Xeon).", "Together these used 42 vCPU-minutes."]}}